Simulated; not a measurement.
{"formula": "In2AlAsSe3", "space_group": "Cm", "property": "lattice thermal conductivity", "of": {"temperature_K": 300}, "method": {"name": "the phonons' Boltzmann equation with three-phonon, four-phonon and isotope scattering, and wave-like tunnelling between branches, on forces from r²SCAN+rVV10", "program": "The DFT code, phono3py 4.13 and FourPhonon 1.3, with our own scripts for the force constants", "known_error": "In our test of r²SCAN near 300 K on 44 crystals that are bonded in three dimensions, it lay typically 13% above single crystals' measured values and 50% above polycrystals', and one in ten was off by a factor of 2."}, "notes": ["In and Al are ordered here on sites with like surroundings, over which a real sample may mix them at random. The conductivity is the ordered model's. Scattering by disorder is left out, so the disordered alloy's may be several times lower, above all where it mixes unlike masses.", "The conductivity is a mean over directions, for the perfect lattice as it is at 0 K, whether or not that survives to this temperature.", "The force constants were fitted to the forces in 206 randomly displaced supercells, with Born charges found by perturbation theory with r²SCAN.", "The strongest bonds set the cubic forces' share, which says little of a loosely held atom.", "The carriers' medians are weighted by the heat that each mode carries, and that of the free path needn't be the product of the other two. These medians follow whichever modes still carry the heat, so more scattering can raise them.", "The carriers' speed along a direction is only its part that way, and the figures that name no direction are of the mean.", "Branches are counted from the lowest at each wavevector.", "The phonons' mesh has 1,530 wavevectors, and a listed mode's share of the heat is that of all its equivalent wavevectors together. The modes nearest Γ also stand for the longer waves that the mesh misses, so their shares, and those of the lowest frequencies, depend on the mesh. The four-phonon rates are sampled at random, so the lifetime and share of a mode that is scattered mostly that way can be far off.", "Tunnelling between branches is in the conductivity, and is left out of the shares of the heat and of the medians.", "The grains' walls are taken to scatter every phonon. The values by axis within one grain include tunnelling.", "An element's sites are numbered in the order in which the structure lists them.", "Wavevectors q are in the reciprocal axes of the conventional cell."], "caution": "The crystal's structure or ground state is in some doubt; see the notes after the results.", "values": {"conductivity_W_per_m_K": 4.7, "conductivity_by_axis_W_per_m_K": {"a": 3.6, "b": 7.0, "c": 3.7}, "principal_conductivities_W_per_m_K": [3.3, 3.8, 7.0], "isotopically_pure_conductivity_W_per_m_K": 4.8, "conductivity_in_100_nm_grains_W_per_m_K": 3.0, "conductivity_by_axis_within_one_100_nm_grain_W_per_m_K": {"a": 1.9, "b": 4.9, "c": 2.1}, "frequency_below_which_heat_is_carried_in_100_nm_grains_cm-1": {"50%": 50, "90%": 102}, "percent_of_heat_by_the_lowest_three_branches_in_100_nm_grains": 58, "lattice_thermal_diffusivity_mm2_per_s": 3.3, "isochoric_heat_capacity_MJ_per_m3_K": 1.42, "heat_carriers": {"median_free_path_nm": 45, "median_speed_km_per_s": 1.7, "median_lifetime_ps": 28, "percent_of_heat_capacity_that_carries_half_the_heat": 2.1}, "heat_carriers_along_the_best_direction": {"median_speed_km_per_s": 1.4, "median_lifetime_ps": 21, "percent_of_heat_capacity_that_carries_half_the_heat": 2.6}, "heat_carriers_along_the_worst_direction": {"median_speed_km_per_s": 1.2, "median_lifetime_ps": 35, "percent_of_heat_capacity_that_carries_half_the_heat": 0.56}, "frequency_below_which_heat_is_carried_cm-1": {"50%": 38, "90%": 85}, "percent_of_heat_by_frequency_cm-1": {"0 to 20": 18, "20 to 40": 35, "40 to 60": 22, "60 to 80": 13, "80 to 100": 5, "100 to 120": 2, "120 to 140": 0, "over 140": 5}, "percent_of_heat_by_branch": {"1": 25, "2": 26, "3": 18, "4": 4, "5": 6, "6": 8, "7 to 21": 13}, "modes_that_carry_the_most_heat": [{"branch": 1, "at": "q = (1/5, 1/17, 0)", "equivalent_wavevectors": 4, "frequency_cm-1": 12, "speed_km_per_s": 2.3, "lifetime_ps": 170, "percent_of_heat": 1.7}, {"branch": 3, "at": "q = (1/5, 0, 0)", "equivalent_wavevectors": 2, "frequency_cm-1": 19, "speed_km_per_s": 3.7, "lifetime_ps": 100, "percent_of_heat": 1.5}, {"branch": 2, "at": "q = (1/5, 1/17, 0)", "equivalent_wavevectors": 4, "frequency_cm-1": 17, "speed_km_per_s": 2.8, "lifetime_ps": 81, "percent_of_heat": 1.2}, {"branch": 3, "at": "q = (1/5, 1/17, 0)", "equivalent_wavevectors": 4, "frequency_cm-1": 23, "speed_km_per_s": 3.4, "lifetime_ps": 53, "percent_of_heat": 1.2}, {"branch": 3, "at": "q = (0, 1/17, 1/9)", "equivalent_wavevectors": 4, "frequency_cm-1": 28, "speed_km_per_s": 3.5, "lifetime_ps": 47, "percent_of_heat": 1.1}, {"branch": 3, "at": "q = (0, 1/17, 0)", "equivalent_wavevectors": 2, "frequency_cm-1": 20, "speed_km_per_s": 3.9, "lifetime_ps": 69, "percent_of_heat": 1.1}, {"branch": 1, "at": "q = (0, 0, 1/9)", "equivalent_wavevectors": 2, "frequency_cm-1": 10, "speed_km_per_s": 1.8, "lifetime_ps": 280, "percent_of_heat": 1.1}, {"branch": 3, "at": "q = (0, 0, 1/9)", "equivalent_wavevectors": 2, "frequency_cm-1": 20, "speed_km_per_s": 3.7, "lifetime_ps": 61, "percent_of_heat": 1.0}], "heat_capacity_weighted_anharmonic_linewidth_percent_of_frequency": 1.0, "cubic_forces_at_classical_thermal_displacements_percent_of_harmonic": 18, "four_phonon_percent_of_heat_carrying_phonons_scattering": 18, "tunnelling_percent_of_conductivity": 1}, "structure": {"cell": {"a": 13.566, "b": 4.05, "c": 7.021, "beta": 99.1}, "sites": [["In", "2a", 0, 0, 0], ["In", "2a", 0.2593, 0, 0.727], ["Al", "2a", 0.4927, 0, 0.4939], ["As", "2a", 0.0625, 0, 0.6678], ["Se", "2a", 0.3204, 0, 0.4061], ["Se", "2a", 0.5778, 0, 0.211], ["Se", "2a", 0.8061, 0, 0.9679]], "relaxed_in": "r²SCAN+rVV10", "starting_structure": "a calculated one, made by putting other elements into a structure from the Materials Project or the Crystallography Open Database and relaxing it with the learned potential PET-OMat"}, "ground_state": {"method": "r²SCAN+rVV10", "program": "dft", "energy_above_hull_meV_per_atom": 34, "magnetic_order": "none"}, "notes_on_the_results": {"notes": ["The direction of the lowest principal value lies 34° from the normal to b and c.", "The conductivity would be 31% higher without four-phonon scattering, and 3% lower in the relaxation-time approximation.", "Our own correction for the longest sound waves, which phono3py's mesh samples poorly, gives 9% of the conductivity.", "By the fitted force constants, the lowest optical mode at Γ is 42 cm⁻¹, moving the atoms mostly along b, with 72% of its kinetic energy on Se (59% on Se1 and 11% on Se2) and 21% on In (18% on In1); and the lowest mode of the waves that double the cell, at q = (0, 0, 1/2), is 31 cm⁻¹, moving the atoms mostly along a, with 50% of its kinetic energy on In (26% on In2 and 24% on In1), 30% on Se (15% on Se3 and 11% on Se1) and 16% on As. Under 40 cm⁻¹ the fit can be off by tens of cm⁻¹, and can hide a weak instability. A mode can be low because its atoms are heavy, so these shares needn't show which atom is held most loosely.", "A separate calculation of its harmonic spectrum, by frozen waves, found no imaginary mode at its own wavevectors.", "The remaining notes are on the crystal's structure and ground state.", "At its size, the gap in r²SCAN+rVV10 is typically 20 to 40% too narrow, by our tests, and can be under half the real one."]}, "run_times": {"this_property": ["Drawing of randomly displaced supercells: 1 s on 4 vCPUs (AMD EPYC).", "r²SCAN+rVV10 single point, 124 runs: from 7 s (21 atoms, 18 k-points) to 25 s (35 atoms, 3×3×3 k-mesh) on 16 vCPUs, summing to 24 min.", "r²SCAN+rVV10 single point, 86 runs: from 13 s (21 atoms, 2×2×2 k-mesh) to 28 s (28 atoms, 8 k-points) on 4 vCPUs (AMD EPYC), summing to 29 min.", "r²SCAN DFPT permittivity and Born charges with their ground state (7 atoms, 128 k-points, further k-points of its own for the field's response): 8.3 min on 4 vCPUs (Intel Xeon Platinum 8488C).", "phono3py and FourPhonon, phonon Boltzmann transport with three-phonon scattering and randomly sampled four-phonon processes, after a fit of force constants to given forces (7 atoms, 1,530 three-phonon q-points): 7.5 min on 16 vCPUs (AMD EPYC).", "Together these used 11 vCPU-hours."]}}